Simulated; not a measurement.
{"material": "amorphous ZrO₂", "defect": "Sc in place of Zr", "method": "These results are calculated by density functional theory, in the hybrid HSE06 unless a key names another functional. The film is modelled by 6 periodic cells, with no surface, which were chosen from 12 for a low energy and a wide gap. First the learned potential PET-MAD-S 1.6 quenched them from the melt at about 70 K/ps, with springs to keep hot anions from pairing. r²SCAN then aged each by keeping whichever of over 100 local disturbances lowered it, and r²SCAN+rVV10 relaxed it to zero stress. Plain r²SCAN then relaxed its atoms once more. Each site is a random Zr atom of a cell. The film only relaxes about the defect, and isn't melted or annealed with it, so an impurity that was there during growth may be bonded otherwise. Our plane-wave PAW DFT code relaxed each charge at fixed volume and spin, first in r²SCAN (500 eV) from distorted starts and from the neighbouring charges' structures, and then in HSE06 (450 eV) from the best of those, at Γ. Spin–orbit coupling and zero-point motion are left out. Charged cells have Kumagai and Oba's correction, and vertical levels that of Gake et al., both in our own code, with the film's dielectric constants from perturbation theory in r²SCAN, at Γ in one to three of its cells.", "known_error": "In our tests, mostly on vacancies, H and main-group guests in oxides and nitrides, a site's thermodynamic level in HSE06 moved by 0.05 eV in VASP at the same structures (root mean square), by 0.2 in a cell four times as large, and by 0.2 with 60% more starts, which moved a mean of six sites by 0.1. Most hardly moved, and a few by 1 eV or more. Those starts moved HSE06's vertical levels by 0.4 eV, and formation energies in both HSE06 and r²SCAN by 0.2, apart from two sites in Si₃N₄. Where we compared them, HSE06's gaps of such cells lay from about 1.5 eV under measured ones (SiO₂ and AlN) to about 1 over (Nb₂O₅), so whether a level near an edge is in a real film's gap isn't settled.", "check_against_measurements": "In HSE06, eleven vertical levels in amorphous oxides were 0.9 eV from measured absorption, photoemission and detrapping energies (root mean square), which misses our bar of 0.6, though an absorption also has the attraction that these leave out. The error in a change was 1.2 eV, against 2.1 for predicting none. HSE06's thermodynamic levels in two silicate glasses failed against redox potentials in melts: under 80% of pairs were in order, and changes were worse than predicting none. A melt compensates each charge and these cells don't, and the errors follow the defect's charge, by about 1 eV for each unit.", "definitions": "A level is the Fermi level at which two relaxed charges are equal in energy, whatever barrier lies between them. A vertical level keeps the atoms of its first charge, and has no attraction between electron and hole. Each method's edges are its own highest filled and lowest empty levels of the same cell with nothing added. They can be tail states, and they and the film's own traps can lie on the miscoordinated atoms that a fast quench leaves. U is the level at which a charge gains an electron less that at which it loses one. It is given only at sites where every carrier is on or beside the defect, and the spin on the Sc changes in both steps with no bond between anions made or broken, so its mean needn't be the difference of the mean levels. A carrier counts as spread if under about half of it lies in a sphere of 15 atoms' volume. So small a cell can't hold a shallow, hydrogen-like state. A state with no unpaired electron is spin-restricted. Each method has its own state of each charge, which is the lowest that it found, except that one with a spread carrier has to be 0.7 eV lower to count, and one with a carrier trapped elsewhere 0.5 eV. Charges that weren't tried can be lower, as the film itself can trap further carriers. A bond is any contact within 0.45 Å of the covalent radii's sum that no third atom bridges at over 80°. Formation energies have the Fermi level at the method's own valence edge, and exchange atoms with hcp Sc and ω-Zr. They leave out what the glass itself gained, where undoing the defect shows a gain. If the Sc held all the change, its formal valence would be the charge plus 4.", "charges_tried": ["0", "−1"], "sites": 6, "levels": [{"charges": "0/−1", "above_valence_edge_in_hse06_ev": {"mean": 1.04, "standard_deviation": 0.2, "sites": 6}, "below_conduction_edge_in_hse06_ev": {"mean": 4.17, "standard_deviation": 0.16, "sites": 6}, "above_valence_edge_by_site_in_hse06_ev": [0.94, 1.09, 1.23, 0.68, 1.19, 1.13], "above_valence_edge_where_all_carriers_are_on_or_beside_the_defect_in_hse06_ev": {"mean": 1.01, "standard_deviation": 0.2, "sites": 5}, "above_valence_edge_in_r2scan_ev": {"mean": 0.36, "standard_deviation": 0.18, "sites": 6}, "notes_on_hse06": ["At 5 of the 6 sites the spin changes on the atoms beside the Sc, and hardly on the Sc itself.", "At 1 of the 6 sites a carrier lies mainly on the film's atoms beyond the defect's first neighbours at charge 0, in a trap that the film has anyway or that the defect made."]}], "vertical_levels": [{"from_charge": "0", "to_charge": "−1", "above_valence_edge_in_hse06_ev": {"mean": 2.64, "standard_deviation": 0.27, "sites": 5}, "below_conduction_edge_in_hse06_ev": {"mean": 2.58, "standard_deviation": 0.19, "sites": 5}, "above_valence_edge_by_site_in_hse06_ev": [2.56, 2.66, null, 2.25, 2.97, 2.75], "notes_on_hse06": ["At 1 of the 6 sites there is no value, as a carrier lay away from the defect, the orbital nearest the gap wasn't the defect's, the changed state wasn't found on it, or a calculation failed. The mean leaves such sites out."]}], "states_in_hse06": [{"charge": "0", "sites_by_where_its_carriers_lie": {"on or beside the defect": 5, "some trapped elsewhere in the film": 1}, "sites_where_it_is_the_lowest_of_the_charges_tried_somewhere_in_the_gap": 6, "sites_by_unpaired_electrons": {"1": 6}, "sites_by_element_with_most_spin": {"O": 6}, "the_guests_spin_and_bonds_are_of": "the 5 of these sites with no carrier elsewhere", "spin_on_the_added_Sc_where_the_state_has_unpaired_electrons": {"mean": -0.01, "standard_deviation": 0.0, "sites": 5}, "bonds_of_the_added_Sc": {"O": {"mean_number": 6.6, "mean_length_angstrom": 2.2}}, "formation_energy_in_r2scan_ev": {"mean": 2.32, "standard_deviation": 0.27, "sites": 6}}, {"charge": "−1", "sites_where_it_is_the_lowest_of_the_charges_tried_somewhere_in_the_gap": 6, "sites_by_unpaired_electrons": {"0": 6}, "bonds_of_the_added_Sc": {"O": {"mean_number": 6.3, "mean_length_angstrom": 2.19}}, "formation_energy_in_r2scan_ev": {"mean": 2.69, "standard_deviation": 0.21, "sites": 6}}], "film": {"cells": 6, "atoms_in_a_cell": {"O": 72, "Zr": 36}, "atoms_of_all_its_cells_by_number_of_bonds_in_r2scan": {"O": {"2": 12, "3": 262, "4": 156, "5": 2}, "Zr": {"5": 6, "6": 79, "7": 109, "8": 21, "9": 1}}, "density_in_r2scan_rvv10_g_per_cm3": 5.51, "static_dielectric_constant_in_r2scan": 21.55, "electronic_dielectric_constant_in_r2scan": 4.72, "gap_in_hse06_ev": 5.21, "gap_in_r2scan_ev": 4.05, "cells_found_to_trap_one_hole_stably_with_nothing_added_in_hse06": "6 of 6", "level_of_that_hole_above_valence_edge_in_hse06_ev": {"mean": 0.97, "standard_deviation": 0.06, "sites": 6}, "cells_found_to_trap_one_electron_stably_with_nothing_added_in_hse06": "6 of 6", "level_of_that_electron_above_valence_edge_in_hse06_ev": {"mean": 4.61, "standard_deviation": 0.12, "sites": 6}}, "run_times": ["a batch of r²SCAN relaxations in our DFT code, 44 runs (108 atoms): 10 to 364 s each on 16 vCPUs (AMD EPYC).", "a batch of HSE06 relaxations in our DFT code, 24 runs (108 atoms): 35 to 1,238 s each on 16 vCPUs (AMD EPYC).", "a batch of HSE06 single points in our DFT code, 5 runs (108 atoms): 36 to 47 s each on 16 vCPUs (AMD EPYC)."]}